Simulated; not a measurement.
{"formula": "Sr3Cu2Zn4", "space_group": "C2/m", "property": "orbital make-up of the electronic states", "method": {"name": "r²SCAN, with Löwdin's projections of the states", "program": "our DFT code", "known_error": "In our tests on 61 crystals, our DFT code and VASP agreed within 0.05 eV on a centre and 1 point on a share nine times in ten, but another choice of orbitals often changes a share by 10 to 60% of itself, and typically moves a centre by 0.1 eV, or by 0.3 for an early metal's d and 0.7 for a metal's p."}, "notes": ["Our DFT code projects the states on free atoms' orbitals, made orthogonal by Löwdin's method, and our own script averages over energy, so counts and shares are approximate.", "A shell's centre is the mean energy of the middle 80% of its filled states, over all its element's atoms, and its marks are the means around their 10% and 90% points. Its count includes its share of the bonds, so a formally empty shell has one too.", "In our tests against measurement (in arXiv:1505.05245 and arXiv:2007.11150), r²SCAN put the d states of Zn and Cd 1.6 to 3.2 eV too high.", "Energies are from the Fermi level, and states are counted down to −12 eV, or −17 for Zn 3d. A shell may have gaps between its marks, so its centre is a mean and needn't be a level. Weight in a distant band can pull a mark far out, and the centre too.", "Densities of states are of both spins, and are converged to about 5%, except beside narrow peaks and in dips. Those at the Fermi level are averaged over about 0.1 eV, so beside a steep edge they take in its tail.", "The empty d shell of Sr is projected on for the shares, and not for the counts.", "The d shell of Sr is wide enough to take in part of the neighbours' states, so its weight at the Fermi level can be too high."], "caution": "Some of these results are doubtful; see the notes after them.", "values": {"filled_shells": {"Cu 3d": {"electrons_per_atom": 9.9, "centre_eV": -2.99, "lower_mark_eV": -3.4, "upper_mark_eV": -2.6}, "Zn 3d": {"electrons_per_atom": 10.0, "centre_eV": -7.39, "lower_mark_eV": -7.7, "upper_mark_eV": -7.1}}, "states_at_the_fermi_level_per_eV_per_atom": 0.66, "mean_states_per_eV_per_atom_in_ranges_from_the_fermi_level": {"−1.5 to 0 eV": 0.43, "−0.3 to 0 eV": 0.54, "0 to 0.3 eV": 0.63, "0 to 1.5 eV": 0.59}, "shares_at_the_fermi_level_percent": {"Sr 4d": 45, "Cu 3d": 3, "the rest": 52}, "states_at_the_fermi_level_per_eV_per_atom_of_its_element": {"Sr 4d": 0.88, "Cu 3d": 0.075, "Zn 3d": 0.007}}, "structure": {"cell": {"a": 11.407, "b": 4.233, "c": 9.491, "beta": 111.46}, "sites": [["Sr", "2a", 0, 0, 0], ["Sr", "4i", 0.3929, 0, 0.3098], ["Cu", "4i", 0.3273, 0, 0.703], ["Zn", "4i", 0.1623, 0, 0.4347], ["Zn", "4i", 0.272, 0, 0.9364]], "relaxed_in": "r²SCAN", "starting_structure": "a calculated one from the Alexandria database"}, "ground_state": {"method": "r²SCAN", "program": "our DFT code", "energy_above_hull_meV_per_atom": 44, "magnetic_order": "none"}, "notes_on_the_results": {"notes": ["Within 1.5 eV of the Fermi level the density of states, per eV and atom and averaged over about 0.1 eV, is highest (0.69) at +0.40 eV. Within 1.5 eV of the Fermi level it is lowest (0.33) at the lower end of that range.", "The rest of the states lies in shells that aren't named, such as most elements' outer s, or in no orbital, as between the atoms. At the Fermi level it is so large that the named shells are a poor description. Most metals' empty p shells aren't projected on, so their neighbours' counts and shares take in part of that weight.", "The remaining notes are on the crystal's structure and ground state.", "The crystal's relaxation moved far from the starting structure.", "Another structure of this formula, one from Alexandria in space group P-6m2, lies 15 meV per atom below the crystal."]}, "run_times": {"this_property": ["Our DFT code, r²SCAN single point with density of states, 2 runs (9 atoms, 9×9×9 k-mesh, 17×17×17 k-mesh for the density of states): 3.3 to 3.8 min each on 16 vCPUs (Intel Xeon).", "Of these, the runs added for the analysis of the shells (methods run: r²SCAN) used 60 vCPU-minutes.", "Of these, the runs added for the analysis of the Fermi level (methods run: r²SCAN) used 53 vCPU-minutes.", "A calculation may also rest on runs that weren't added for it."]}}